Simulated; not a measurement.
{"formula": "CuMg14NiO16", "space_group": "Pmmm", "property": "magnetic ground state among collinear orders", "method": {"name": "r²SCAN+U (U = 2.4 eV on Ni)", "program": "dft", "known_error": "On oxides and halides with a U in our tests, it told rightly whether a magnet has a net moment or is an antiferromagnet in 158 of 184, missed measured ordered moments by 0.3 μB on average, and gave an order to 10 of 11 that really have none. Its competing phases and elements may have used any of our builds. Put on one zero, their energies agreed within 0.13 meV per atom in nine of ten, but about one magnetic run in fifty ended in another state."}, "notes": ["The moments are spins alone, and a site's is that within a sphere whose radius is about 0.4 of its atom's shortest bond.", "A label such as O5 counts that element's sites, in the structure's order.", "r²SCAN binds monovalent Cu in oxides too weakly against divalent Cu and the metal, by about 0.1 eV for each Cu atom in our test against measurement. So it makes Cu₂O unstable against CuO and Cu, though the real one is stable."], "caution": "Some of these results are doubtful; see the notes after them.", "values": {"magnetic_order": "antiferromagnetic", "kind_of_order_is_decided_in_this_method": true, "net_moment_μB_per_formula_unit": 0.0, "site_moments_μB": {"Cu": [0.59, -0.59], "Ni": [1.64, -1.64], "O5": [0.08, -0.08], "O6": [0.04, -0.04]}, "list_of_orders": [{"order": "the ground state's order (spins opposed in all of the Cu–Cu pairs at 4.20 Å, all of the Ni–Ni pairs at 4.20 Å, none of the Cu–Ni pairs at 4.23 Å and none of the Cu–Cu pairs at 8.37 Å)", "energy_meV_per_magnetic_atom": -37}, {"order": "spins opposed in all of the Cu–Cu pairs at 4.20 Å, all of the Ni–Ni pairs at 4.20 Å, none of the Cu–Ni pairs at 4.23 Å and all of the Cu–Cu pairs at 8.37 Å", "energy_meV_per_magnetic_atom": -36}, {"order": "spins opposed in none of the Cu–Cu pairs at 4.20 Å, all of the Ni–Ni pairs at 4.20 Å, half of the Cu–Ni pairs at 4.23 Å and all of the Cu–Cu pairs at 8.37 Å", "energy_meV_per_magnetic_atom": -35}, {"order": "spins opposed in all of the Cu–Cu pairs at 4.20 Å, all of the Ni–Ni pairs at 4.20 Å, all of the Cu–Ni pairs at 4.23 Å and none of the Cu–Cu pairs at 8.37 Å", "energy_meV_per_magnetic_atom": -33}, {"order": "Cu opposed to Ni (spins opposed in none of the Cu–Cu pairs at 4.20 Å, none of the Ni–Ni pairs at 4.20 Å, all of the Cu–Ni pairs at 4.23 Å and none of the Cu–Cu pairs at 8.37 Å)", "energy_meV_per_magnetic_atom": -30}, {"order": "parallel spins", "energy_meV_per_magnetic_atom": 0}]}, "structure": {"cell": {"a": 4.192, "b": 8.36, "c": 8.48}, "sites": [["Cu", "1a", 0, 0, 0], ["Mg", "1e", 0, 0.5, 0], ["Mg", "1g", 0, 0.5, 0.5], ["Mg", "2o", 0.5, 0.2477, 0], ["Mg", "2p", 0.5, 0.2486, 0.5], ["Mg", "2s", 0.5, 0, 0.2525], ["Mg", "2t", 0.5, 0.5, 0.2501], ["Mg", "4u", 0, 0.2471, 0.2519], ["Ni", "1c", 0, 0, 0.5], ["O", "1b", 0.5, 0, 0], ["O", "1d", 0.5, 0, 0.5], ["O", "1f", 0.5, 0.5, 0], ["O", "1h", 0.5, 0.5, 0.5], ["O", "2m", 0, 0.2449, 0], ["O", "2n", 0, 0.2536, 0.5], ["O", "2q", 0, 0, 0.2591], ["O", "2r", 0, 0.5, 0.2476], ["O", "4v", 0.5, 0.2494, 0.2494]], "relaxed_in": "r²SCAN+U (U = 2.4 eV on Ni)", "starting_structure": "a calculated one from the Materials Project"}, "ground_state": {"method": "r²SCAN+U", "program": "dft", "energy_above_hull_meV_per_atom": 16}, "notes_on_the_results": {"notes": ["By their coarse meshes of k-points, the list's energies can be several meV off.", "Spins are opposed in all of the Cu–Cu pairs at 4.19 Å and in all of the Ni–Ni pairs at 4.19 Å. The spins form alternating (100) layers, 4.2 Å apart. The pairs that O bridges at over 140° are Cu–O–Cu at 4.19 Å (180°), all opposed; Ni–O–Ni at 4.19 Å (180°), all opposed; and Cu–O–Ni at 4.24 Å (180°), all parallel.", "This is the lowest state found from 14 collinear starts. The list's distances and energies, per Cu or Ni atom, are from rougher runs with fewer k-points, on the structure relaxed from parallel spins. With the two compared states relaxed and with the full k-points, this state lies 40 meV per Cu or Ni atom below parallel spins. The list leaves out further states, from −33 up. In the list, the states at −30 and 0 are metals.", "The crystal has moments on Cu, which has no U, and in our tests on such compounds the gap in r²SCAN+U was typically a third of HSE06's."]}}